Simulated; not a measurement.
{"formula": "Sr2NiSn8", "space_group": "P4/mmm", "property": "Mössbauer parameters", "of": {"nucleus": "119Sn"}, "method": {"name": "r²SCAN", "program": "dft", "known_error": "In our tests its isomer shifts missed 27 measured ones by 0.12 mm/s on average, and its splittings were typically a quarter off, and too large for tin(II)."}, "notes": ["The parameters are for atoms at rest. Velocities are for the γ ray of 23.87 keV. The splitting has the sign of eQVzz, for the excited level's tabulated quadrupole moment Q of −132 mb (Stone, IAEA, INDC(NDS)-0833, 2021). A site's number counts its element's sites in the structure's order.", "The isomer shift is against CaSnO₃ or SnO₂, from the density at the nucleus by a straight line that is fitted to the measured shifts of 27 sites. How well it ranks similar crystals hasn't been tested.", "Spin–orbit coupling is left out, which can move the gradients at and beside Sn. In our tests it moved some heavy elements' by next to nothing, and Bi's in Bi₂Se₃ by over half.", "The remaining notes are on the crystal's structure and ground state.", "r²SCAN puts grey tin, the reference for Sn, about 0.1 eV per atom too far below white tin, the metal (against the real difference in Mehl et al., arXiv:2010.07168). So a metal's formation energy can be about 0.1 eV too high for each Sn atom, as our fit to measured intermetallics also finds, with a wide scatter. That changes its energy above the hull only where elemental Sn is a competing phase."], "values": {"sites": {"Sn1": {"isomer_shift_mm_per_s": 2.53, "quadrupole_splitting_mm_per_s": -1.07, "Vzz_1e21_V_per_m2": 12.9, "asymmetry": 0.09, "Vzz_axis": "at right angles to c"}, "Sn2": {"isomer_shift_mm_per_s": 2.68, "quadrupole_splitting_mm_per_s": -1.41, "Vzz_1e21_V_per_m2": 17.0, "asymmetry": 0, "Vzz_axis": "along c"}, "Sn3": {"isomer_shift_mm_per_s": 2.42, "quadrupole_splitting_mm_per_s": -1.11, "Vzz_1e21_V_per_m2": 13.3, "asymmetry": 0.11, "Vzz_axis": "at right angles to c"}}, "mean_isomer_shift_mm_per_s": 2.51}, "structure": {"cell": {"a": 4.752, "c": 12.717}, "sites": [["Sr", "2g", 0, 0, 0.3057], ["Ni", "1a", 0, 0, 0], ["Sn", "2e", 0, 0.5, 0.5], ["Sn", "2h", 0.5, 0.5, 0.31], ["Sn", "4i", 0, 0.5, 0.1157]], "relaxed_in": "r²SCAN", "starting_structure": "a calculated one from the Alexandria database"}, "ground_state": {"method": "r²SCAN", "program": "dft", "energy_above_hull_meV_per_atom": 115, "magnetic_order": "none"}, "notes_on_the_results": {"notes": ["By Löwdin's projections, Sn1's valence shell holds 1.49 s and 2.47 p electrons, of which the p orbital along the axis of Vzz holds 0.72 electrons, and the two across it 0.88 each on average; Sn2's valence shell holds 1.52 s and 2.42 p electrons, of which the p orbital along the axis of Vzz holds 0.67 electrons, and the two across it 0.87 each on average; Sn3's valence shell holds 1.51 s and 2.54 p electrons, of which the p orbital along the axis of Vzz holds 0.75 electrons, and the two across it 0.90 each on average. These counts move charge from anions to cations, so they compare only between sites with like neighbours, and to about 0.03 electron. In our tests such counts followed large changes of a gradient, but not always those of about 10%. In a few test crystals an s electron was worth about +3.6 mm/s of shift, and a p electron −0.4."]}, "run_times": {"this_property": ["r²SCAN single point with electric field gradients (11 atoms, 726 k-points): 39 s on 16 vCPUs (Intel Xeon).", "r²SCAN single point with electric field gradients (11 atoms, 324 k-points): 43 s on 4 vCPUs (Intel Xeon).", "r²SCAN single point (11 atoms, 324 k-points): 59 s on 4 vCPUs (Intel Xeon).", "Together these used 17 vCPU-minutes."]}}